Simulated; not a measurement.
{"formula": "Bi25VO40", "space_group": "C2", "property": "effective masses", "method": {"name": "r²SCAN without spin–orbit coupling or phonons, as the bare bands' conductivity masses, averaged over each edge's carriers at 300 K", "program": "The DFT code and BoltzTraP2 26.3.1"}, "notes": ["A carrier's mass is the harmonic mean over directions.", "The distance to the next band is the least at one k-point, among the states within 0.1 eV of the edge.", "A density-of-states mass gives the effective density of states at 300 K, and can lie under the conductivity mass where a band isn't parabolic.", "Spin–orbit coupling on its heavy atoms can change the masses markedly.", "Values are capped at 50 mₑ. A heavier mass is only rough, and the interpolation's noise can make it far too light.", "The calculated cell is nearly 2 copies of a smaller one. That folds the bands, so the next band can be the same one, brought from another wavevector.", "The remaining notes are on the crystal's structure and ground state.", "With spin–orbit coupling a gap in r²SCAN is usually too narrow, so it needn't be nearer the real one than the gap without."], "caution": "Some of these results are doubtful; see the notes after them.", "values": {"electron_mass_mₑ": 0.73, "electron_masses_by_direction_mₑ": {"at 10° from the normal to the bc plane": 0.7, "at 10° from c": 0.73, "along b": 0.75}, "electron_density_of_states_mass_mₑ": 1.3, "effective_density_of_conduction_states_at_300_K_per_cm3": 3.7e+19, "distance_to_the_next_conduction_band_eV": 0.01, "hole_mass_mₑ": 21, "hole_masses_by_direction_mₑ": {"along a": 9.9, "along b": 26, "along c": "over 50"}, "hole_density_of_states_mass_mₑ": 9.7, "effective_density_of_valence_states_at_300_K_per_cm3": 7.5e+20, "distance_to_the_next_valence_band_eV": 0.26}, "structure": {"cell": {"a": 14.591, "b": 10.28, "c": 14.561, "beta": 89.95}, "sites": [["Bi", "2a", 0, 0, 0], ["Bi", "4c", 0.0702, 1.0059, 0.2472], ["Bi", "4c", 0.0761, 0.506, 0.7533], ["Bi", "4c", 0.0766, 0.2041, 0.5995], ["Bi", "4c", 0.0862, 0.6898, 0.0953], ["Bi", "4c", 0.0908, 0.3279, 0.0825], ["Bi", "4c", 0.1026, 0.8454, 0.5762], ["Bi", "4c", 0.1479, 0.3484, 0.328], ["Bi", "4c", 0.1532, 0.8384, 0.8327], ["Bi", "4c", 0.1623, 0.1923, 0.8477], ["Bi", "4c", 0.1738, 0.703, 0.3463], ["Bi", "4c", 0.245, 0.0219, 0.0662], ["Bi", "4c", 0.2495, 0.0525, 0.4277], ["V", "2b", 0, 0.5268, 0.5], ["O", "4c", -0.002, 0.1382, 0.8864], ["O", "4c", 0.0002, 0.3245, 0.3027], ["O", "4c", 0.001, 0.6234, 0.5961], ["O", "4c", 0.001, 0.8415, 0.1821], ["O", "4c", 0.0546, 0.0336, 0.6859], ["O", "4c", 0.0547, 0.5334, 0.1936], ["O", "4c", 0.0963, 0.4299, 0.4989], ["O", "4c", 0.1211, 0.3839, 0.8674], ["O", "4c", 0.1239, 0.8899, 0.3647], ["O", "4c", 0.14, 0.8945, 0.9939], ["O", "4c", 0.1309, 0.1616, 0.3823], ["O", "4c", 0.1298, 0.6479, 0.8704], ["O", "4c", 0.1797, 0.1985, 0.0001], ["O", "4c", 0.1763, 0.2747, 0.1901], ["O", "4c", 0.1805, 0.7729, 0.6834], ["O", "4c", 0.1823, 0.5129, 0.0557], ["O", "4c", 0.1863, 0.2675, 0.6797], ["O", "4c", 0.1896, 1.0154, 0.5556], ["O", "4c", 0.1919, 0.757, 0.1784], ["O", "4c", 0.2002, 0.724, 0.4969]], "relaxed_in": "r²SCAN", "starting_structure": "a calculated one from the Materials Project"}, "ground_state": {"method": "r²SCAN", "program": "dft", "energy_above_hull_meV_per_atom": 3, "magnetic_order": "none"}, "notes_on_the_results": {"notes": ["Holes: 9.95 mₑ along a, 25.8 along b and 240 along c, with a harmonic mean of 20.9. Their density-of-states mass, with all bands and valleys, is 9.67 mₑ. At the edge's own wavevector, the next band lies 0.53 eV lower. Among the states within 0.1 eV of the edge, that vertical distance falls to about 0.26 eV.", "The remaining notes are on the crystal's structure and ground state.", "The ground state's band edges weren't searched for again with spin–orbit coupling, so its gap with that may be too wide.", "Without spin–orbit coupling, a wide gap in r²SCAN of an oxide of Bi is typically within about 10% of the measured edge of absorption."], "on_the_method": {"known_error": "We have no test on bands as narrow as its holes', whose masses depend strongly on the functional, and whose real carriers often hop as small polarons."}}, "run_times": {"this_property": ["r²SCAN single point with band energies, 7 runs (66 atoms, 16 k-points): from 34 s (bands at 2 k-points) to 13 min (bands at 320 k-points) on 16 vCPUs (AMD EPYC), summing to 47 min.", "BoltzTraP2, band interpolation and Boltzmann transport (66 atoms, 8 bands, 633 irreducible k-points): 10 s on 4 vCPUs (AMD EPYC).", "Together these used 13 vCPU-hours."]}}